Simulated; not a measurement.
{"formula": "CaMn2O(PO4)2", "space_group": "Pnma", "property": "refractive index and optical absorption", "method": {"name": "r²SCAN+U by independent particles, moved to HSE06's gap, without excitons, local fields, phonons or spin–orbit coupling", "program": "dft", "known_error": "We have no test on magnets, and in our tests on 54 other crystals with direct gaps over 1.2 eV, it missed the refractive index measured below the gap by 3% on average."}, "notes": ["HSE06 can hold up moments and open a false gap in a compound that is really a metal, as many with one d electron or a mixed valence are.", "The onsets share the error of HSE06's gap. In our tests on 44 magnetic insulators of 3d metals, HSE06 missed the measured gap, mostly an edge of absorption, by 0.7 eV on average, and was usually too wide.", "Coordinates of k are in the reciprocal axes of the conventional cell.", "The remaining notes are on the crystal's structure and ground state.", "In our tests on oxides, the gap in r²SCAN with a U missed measured ones by 0.5 eV on average, and was about as often too wide as too narrow.", "r²SCAN+U can choose the wrong magnetic order, or give one to a crystal that really has none."], "caution": "Some of these results are doubtful; see the notes after them.", "values": {"refractive_index_at_long_wavelengths": 1.93, "electronic_permittivity": 3.71, "refractive_index_at_589_nm": 2.19, "refractive_index_at_589_nm_by_polarisation": {"along a": 2.08, "along b": 2.32, "along c": 2.15}, "birefringence_at_long_wavelengths": 0.156, "birefringence_at_589_nm": 0.239, "abbe_number": null, "onset_of_direct_absorption_at_1_per_μm_eV": 2.35, "onset_above_band_gap_eV": 0.49, "onset_of_direct_absorption_at_10_per_μm_eV": 2.36, "direct_absorption_at_589_nm_per_μm": 0, "efficiency_of_an_ideal_solar_cell_0.5_μm_thick_by_direct_absorption_percent": 11.6}, "structure": {"cell": {"a": 13.962, "b": 6.502, "c": 7.339}, "sites": [["Ca", "4c", 0.2151, 0.25, 0.1072], ["Mn", "4a", 0, 0, 0], ["Mn", "4c", 0.1157, 0.25, 0.6501], ["P", "4c", 0.3045, 0.25, 0.5865], ["P", "4c", 0.433, 0.25, 0.1201], ["O", "4c", -0.0061, 0.25, 0.5527], ["O", "4c", 0.054, 0.25, 0.8936], ["O", "4c", 0.2308, 0.25, 0.4325], ["O", "4c", 0.2412, 0.25, 0.7625], ["O", "4c", 0.4958, 0.25, 0.291], ["O", "8d", 0.1349, 0.5632, 0.62], ["O", "8d", 0.1324, 0.5574, 0.0861]], "relaxed_in": "r²SCAN+U (U = 1.7 eV on Mn)", "starting_structure": "a calculated one from the Materials Project"}, "ground_state": {"method": "r²SCAN+U", "program": "dft", "energy_above_hull_meV_per_atom": 4, "magnetic_order": "ferromagnetic", "kind_of_order_is_decided_in_this_method": false}, "notes_on_the_results": {"notes": ["Every transition is moved up by 1.35 eV, which makes the least direct gap 2.35 eV, as in HSE06. The band gap in HSE06 is 1.86 eV, and without phonons nothing is absorbed between the two.", "The transition across r²SCAN+U's least direct gap, at a point near k = (0.03, 0.27, 0.45), is weak: its Kane energy 2|p|²/m is 0.12 eV, as a mean over polarisations (0.05 along a, 0.01 along b and 0.31 along c). Several states lie at each end, and the Kane energy is summed over those at one end. No transition at that point up to 3.0 eV higher has a mean Kane energy of 1 eV. But absorption is strong just above that gap, so the transition across the least direct gap doesn't describe the edge.", "The polarisations' onsets lie close together: their spread, from where one reaches 1 per μm to where all do, is 0.01 eV.", "Up to 9 eV, the mean ε₂, smoothed by 0.1 eV, has 5 peaks, of which the lowest in energy and the most prominent are 3.2 at 2.5 eV, 1.7 at 4.2 eV, 1.4 at 5.1 eV and 1.8 at 8.6 eV.", "The mean index rises by 0.0087 from 656 to 486 nm, for an Abbe number of 136.9, which doesn't count, since the crystal absorbs at or near those wavelengths.", "Sunlight (AM1.5G) offers 18.1 mA/cm² above the band gap of 1.86 eV, of which a film 500 nm thick on a mirror, with no reflection at its front, absorbs 8.2 by direct transitions. With only the radiative loss of a perfect absorber with that gap, a film's efficiency would be 11.6%. With so indirect a gap a real film also absorbs with a phonon's help, as silicon does, and could be far more efficient. That is as uncertain as the absorption near the edge.", "The shift exceeds the gap that it corrects, so the strength of the absorption near the edge is uncertain. Where that absorption is strong, the index is uncertain too, even at long wavelengths. In a magnet one shift for all transitions is crude, and those within an ion's own shell, which colour many such crystals, are missing.", "The remaining notes are on the crystal's structure and ground state.", "The magnetic order is undecided, since the lowest states are too close to rank with confidence.", "The gap depends on the order: in r²SCAN+U and on the same k-points, another state, with opposed spins and no net moment, has a gap that is 0.08 eV wider."]}, "run_times": {"this_property": ["HSE06 single point with band energies (56 atoms, 18 k-points, bands at 9 k-points, spin-polarised): 2.5 min on 32 vCPUs (AMD EPYC).", "r²SCAN+U single point with independent-particle optics (56 atoms, 64 k-points, 435 bands, k·p interpolation between the k-points, spin-polarised): 3.9 min on 16 vCPUs (AMD EPYC).", "r²SCAN+U single point with independent-particle optics (56 atoms, 64 k-points, 1 k-point for the optics, 129 empty bands, spin-polarised): 2.9 min on 16 vCPUs (AMD EPYC).", "Together these used 3.1 vCPU-hours."]}}